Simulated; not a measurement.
{"formula": "La2Y6Sc", "space_group": "P-6m2", "property": "orbital make-up of the electronic states", "method": {"name": "r²SCAN, with Löwdin's projections of the states", "program": "our DFT code", "known_error": "In our tests on 61 crystals, our DFT code and VASP agreed within 0.05 eV on a centre and 1 point on a share nine times in ten, but another choice of orbitals often changes a share by 10 to 60% of itself, and typically moves a centre by 0.1 eV, or by 0.3 for an early metal's d and 0.7 for a metal's p."}, "notes": ["Our DFT code projects the states on free atoms' orbitals, made orthogonal by Löwdin's method, and our own script averages over energy, so counts and shares are approximate.", "The remaining notes are on the crystal's structure and ground state.", "r²SCAN can give a metal moments that are too large, or that the real one lacks, and can choose the wrong order."], "caution": "The crystal's structure or ground state is in some doubt; see the notes after the results.", "values": {"filled_shells": null, "shares_at_the_fermi_level_percent": null}, "structure": {"cell": {"a": 3.626, "c": 26.763}, "sites": [["La", "2g", 0, 0, 0.3264], ["Y", "2g", 0, 0, 0.1011], ["Y", "2h", "1/3", "2/3", 0.2087], ["Y", "2h", "1/3", "2/3", 0.4366], ["Sc", "1c", "1/3", "2/3", 0]], "relaxed_in": "r²SCAN", "starting_structure": "a calculated one from the Alexandria database"}, "ground_state": {"method": "r²SCAN", "program": "our DFT code", "energy_above_hull_meV_per_atom": 86, "magnetic_order": "ferrimagnetic", "kind_of_order_is_decided_in_this_method": false}, "notes_on_the_results": {"notes": ["A run for this analysis departs from the ground state's: a moment differs by 0.22 μB. So one of the two isn't converged, or they are in different states. For that reason its figures, which follow, don't count as the crystal's values. Filled states per atom, of the shells that this analysis covers, with their centre, and in brackets their mean energies around the 10% and the 90% mark: La 5d, 2.4 electrons at −1.07 eV (−1.97 to −0.29); La 4f, 0.1 electrons at −0.64 eV (−1.45 to −0.14); Y 4d, 2.0 electrons at −0.95 eV (−1.99 to −0.23); Sc 3d, 1.7 electrons at −0.85 eV (−1.89 to −0.19). Energies are from the Fermi level, and states are counted down to −12 eV, or −17 for La 5d, Y 4d and Sc 3d. A shell may have gaps between its marks, and a little weight in a distant band can pull either one far out. The d shells of La, Y and Sc are wide enough to take in part of their neighbours' states, so their counts can be too high. The f shell of La is empty in the free atom, so what is counted in it is mixed in from other states, and depends much on the projection.", "A run for this analysis departs from the ground state's: a moment differs by 0.22 μB. So one of the two isn't converged, or they are in different states. For that reason its figures, which follow, don't count as the crystal's values. States at the Fermi level, per eV and per atom of each element: La 5d 0.738, La 4f 0.085, Y 4d 0.711 and Sc 3d 0.714. So the states there are 19% La 5d, 2% La 4f, 56% Y 4d, 9% Sc 3d and 13% in other orbitals. The d shells of La, Y and Sc are wide enough to take in part of their neighbours' states, so their shares can be too high. All the states, of both spins, per eV and atom: 0.842 at the Fermi level. Below it they average 1.036 over 0.3 eV and 1.262 over 1.5 eV, and above it 1.375 and 1.584. Within 1.5 eV of the Fermi level, and averaged over about 0.1 eV, that density is highest (1.94) at the upper end of that range. It is lowest (0.84) at the Fermi level.", "The remaining notes are on the crystal's structure and ground state.", "The magnetic order is undecided, since the lowest states are too close to rank with confidence."]}, "run_times": {"this_property": ["Our DFT code, r²SCAN single point with density of states, 2 runs (9 atoms, 1,323-point k-mesh for the density of states, spin-polarised): 5.0 min (867 k-points) and 5.7 min (363 k-points) on 16 vCPUs."]}}